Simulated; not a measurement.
{"formula": "Na6AuBr8", "space_group": "I4/mmm", "property": "Mössbauer parameters", "of": {"nucleus": "197Au"}, "method": {"name": "r²SCAN+rVV10", "program": "dft", "known_error": "Those of linear gold(I) were 11 to 38% too small, and those of square-planar gold(III) up to 1.9 mm/s off, most of all where the measured one is near zero. These runs use the DFT code's usual PAW data, as the ground state did."}, "notes": ["The hyperfine field rests on the calculated magnetic order, leaves out its orbital and dipolar parts, which can be as large, and isn't given as a value. It has hardly been tested at this nucleus, and may be several times off.", "Spin–orbit coupling is left out, which can move the gradients at and beside Au. In our tests it moved some heavy elements' by next to nothing, and Bi's in Bi₂Se₃ by over half.", "The gradients are those of the magnetic state, whose order, uneven filling of the orbitals or slight distortion can give a site a gradient or an asymmetry that the structure's symmetry forbids.", "The line was fitted to shifts from −1.47 to +2.45 mm/s, so one outside that range may be further off.", "The remaining notes are on the crystal's structure and ground state.", "Without a U, the gap in r²SCAN+rVV10 of a compound with moments on an open d shell can be several times too narrow.", "r²SCAN+rVV10 can choose the wrong magnetic order, or give one to a crystal that really has none."], "structure": {"cell": {"a": 8.216, "c": 11.886}, "sites": [["Na", "4c", 0, 0.5, 0], ["Na", "8f", 0.25, 0.25, 0.25], ["Au", "2a", 0, 0, 0], ["Br", "4d", 0, 0.5, 0.25], ["Br", "4e", 0, 0, 0.2785], ["Br", "8h", 0.2245, 0.2245, 0]], "relaxed_in": "r²SCAN+rVV10", "starting_structure": "a calculated one from the Alexandria database"}, "values": {"sites": {"Au": {"isomer_shift_mm_per_s": null, "quadrupole_splitting_mm_per_s": -0.35, "Vzz_1e21_V_per_m2": -3.31, "asymmetry": 0.0, "Vzz_axis": "along c", "contact_hyperfine_field_T": null}}}, "ground_state": {"method": "r²SCAN+rVV10", "program": "dft", "energy_above_hull_meV_per_atom": 39, "magnetic_order": "antiferromagnetic"}, "notes_on_the_results": {"notes": ["The parameters are for atoms at rest. Velocities are for the γ ray of 77.3 keV. The splitting has the sign of eQVzz, for the ground level's tabulated quadrupole moment Q of +547 mb (Stone, IAEA, INDC(NDS)-0833, 2021).", "At Au the isomer shift comes out as −2.85 mm/s.", "At Au the calculation gives a contact hyperfine field of size 104.2 T.", "By Löwdin's projections in the DFT code, Au's d orbitals hold 9.56 electrons, and dxy + dx²−y² − (dxz + dyz)/2 − dz² is −0.36, with z along the axis of Vzz. These counts move charge from anions to cations, so they compare only between sites with like neighbours, and to about 0.03 electron. A positive imbalance makes Vzz more positive, but uneven p orbitals, which aren't counted, often outweigh it.", "The isomer shift is against a source in Pt, from the density at the nucleus by a straight line that is fitted to the measured shifts of 12 sites. It misses those by nearly a fifth of their range, so the shift isn't given as a value.", "The remaining notes are on the crystal's structure and ground state.", "The crystal's relaxation began in space group Fm-3m with 15 atoms in the primitive cell, and didn't keep that symmetry."]}, "run_times": {"this_property": ["r²SCAN+rVV10 single point with electric field gradients (30 atoms, 72 k-points, spin-polarised): 28 s on 16 vCPUs (Intel Xeon).", "r²SCAN+rVV10 single point (30 atoms, 72 k-points, spin-polarised): 69 s on 16 vCPUs (Intel Xeon).", "Together these used 26 vCPU-minutes."]}}